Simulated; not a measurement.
{"formula": "Nb3AlN", "space_group": "Cmcm", "property": "Bader charges", "method": {"name": "r²SCAN, with Bader's analysis of the density", "program": "our DFT code", "known_error": "In our tests on over 100 crystals, our DFT code's and VASP's mean charges of an element differed by 0.01 e in the median, and by about 0.3 e at most, in perchlorates, where our DFT code's match a calculation with all the electrons."}, "notes": ["A Bader charge is not an oxidation state: in a salt it's usually smaller, and in an alloy it also counts how the atoms share the space.", "Our own script averages the atoms' charges, and gives any maximum of the density on a bond between two like atoms of a non-metal or metalloid to those atoms.", "Electrons between the atoms, as in an electride, count as an atom's unless the density has a maximum there."], "values": {"mean_charges_e": {"Nb": 0.71, "Al": -0.37, "N": -1.75}, "mean_basin_volumes_Å3": {"Nb": 16.0, "Al": 15.3, "N": 10.2}}, "structure": {"cell": {"a": 3.252, "b": 10.704, "c": 8.433}, "sites": [["Nb", "4c", 0, 0.0429, 0.25], ["Nb", "8f", 0, 0.3676, 0.0477], ["Al", "4c", 0, 0.7439, 0.25], ["N", "4a", 0, 0, 0]], "relaxed_in": "r²SCAN", "starting_structure": "a calculated one from the Open Quantum Materials Database"}, "ground_state": {"method": "r²SCAN", "program": "our DFT code", "energy_above_hull_meV_per_atom": 49, "magnetic_order": "none"}, "run_times": {"this_property": ["Our DFT code, r²SCAN single point with Bader charges (10 atoms, 600 k-points): 36 s on 4 vCPUs (AMD EPYC)."]}}